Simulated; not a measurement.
{"formula": "La2Sc2Ge2C", "space_group": "I4/mmm", "property": "relaxed structure and formation energy", "method": {"name": "r²SCAN", "program": "dft", "known_error": "On alloys and other crystals with few anions or none in our tests, it missed measured formation enthalpies by 0.05 eV per atom and volumes by 1.5% on average. Its competing phases and elements may have used one too. Put on one zero, their energies agreed within 0.13 meV per atom in nine of ten, but about one magnetic run in fifty ended in another state."}, "notes": ["A learned potential took the relaxation's first steps, and DFT finished it. No distortion of lower symmetry was looked for, except any that an order of spins or orbitals brings, so the crystal may be unstable against one.", "The hull is built from a list of measured and predicted phases of these elements, in the same method. Most of those were relaxed by a learned potential and then loosely by DFT, which in a few left the potential's cell as it was.", "In our tests the cohesive energies of 22 transition metals missed by 0.4 eV per atom on average, and a compound carries its elements' errors in proportion.", "The states at the Fermi level are averaged over about 0.1 eV.", "Our list of phases has no other structure of this formula, so none was compared."], "structure": {"cell": {"a": 4.491, "c": 16.03}, "sites": [["La", "4e", 0, 0, 0.1639], ["Sc", "4c", 0, 0.5, 0], ["Ge", "4e", 0, 0, 0.3753], ["C", "2a", 0, 0, 0]], "relaxed_in": "r²SCAN", "before_relaxation": {"source": "a calculated one from the Alexandria database", "space_group": "I4/mmm", "cell": {"a": 4.5, "c": 16.03}, "sites": [["La", "4e", 0, 0, 0.164], ["Sc", "4c", 0, 0.5, 0], ["Ge", "4e", 0, 0, 0.3752], ["C", "2a", 0, 0, 0]]}}, "values": {"formation_energy_eV_per_atom": -0.976, "energy_above_hull_meV_per_atom": 0, "cohesive_energy_eV_per_atom": 5.45, "band_gap_eV": 0.0, "states_at_fermi_level_per_eV_per_atom": 0.09, "unenhanced_sommerfeld_coefficient_mJ_per_K2_per_mol_of_atoms": 0.2, "density_g_per_cm3": 5.39, "volume_Å3_per_atom": 23.1, "magnetic_order": "none", "dimensions_of_bonding": 3, "is_polar": false, "nearest_neighbours_Å": {"Sc–C": 2.25, "La–C": 2.63, "Sc–Ge": 3.01}, "neighbours": {"La": "1 C at 2.63 Å, 5 Ge (4 at 3.24 and 1 at 3.39 Å) and 4 Sc at 3.46 Å", "Sc": "2 C at 2.25 Å (180° apart), 4 Ge at 3.01 Å, 4 Sc at 3.18 Å and 4 La at 3.46 Å", "Ge": "4 Sc at 3.01 Å and 5 La (4 at 3.24 and 1 at 3.39 Å)", "C": "4 Sc at 2.25 Å and 2 La at 2.63 Å [CSc₄La₂ octahedron]"}, "shortest_distances_of_other_pairs_Å": {"Ge–Ge": 4.0}, "lowest_mixture_of_other_formulas": [{"formula": "La4Ge3", "space_group": "I-43d", "share_of_atoms": 0.5, "formation_energy_eV_per_atom": -0.974, "structure_is_by_analogy": true}, {"formula": "Sc3GeC", "space_group": "Pm-3m", "share_of_atoms": 0.357, "formation_energy_eV_per_atom": -0.851, "structure_is_by_analogy": true}, {"formula": "Sc15C19", "space_group": "P4/mnc", "share_of_atoms": 0.078, "formation_energy_eV_per_atom": -0.563, "structure_is_from": "the Materials Project"}, {"formula": "Sc4C3", "space_group": "I-43d", "share_of_atoms": 0.065, "formation_energy_eV_per_atom": -0.641, "structure_is_from": "the Materials Project"}], "energy_above_that_mixture_meV_per_atom": -99}, "notes_on_the_results": {"notes": ["The formation energy is relative to double hcp La, hcp Sc (ferromagnetic in r²SCAN, unlike the real metal; the moments lower it by about 40 meV per atom), diamond Ge and graphite.", "The relaxed crystal is itself among the listed phases, one from Alexandria.", "No lower state came from starting with parallel spins.", "It has no gap, as the valence and conduction bands overlap, by at least 0.30 eV."]}, "run_times": {"relaxation_and_ground_state": ["The learned potential PET-MAD, first guess at the structure, which DFT may not use (7 atoms): 13 s on 4 vCPUs (AMD EPYC).", "r²SCAN single point, 5 runs (7 atoms): from 10 s (243 k-points, light settings) to 16 s (512 k-points) on 4 vCPUs (AMD EPYC), summing to 64 s.", "r²SCAN relaxation (7 atoms, 243 k-points, 6 steps): 20 s on 4 vCPUs (AMD EPYC).", "r²SCAN single point with band energies, 2 runs (7 atoms, 288 k-points): 14 s (bands at 157 k-points) and 14 s (bands at 17 k-points) on 4 vCPUs (AMD EPYC).", "r²SCAN single point with band energies (7 atoms, 288 k-points, bands at 546 k-points): 16 s on 16 vCPUs (AMD EPYC).", "Together these used 13 vCPU-minutes."]}}